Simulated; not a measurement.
{"formula": "SrZrO3", "space_group": "Pnma", "property": "a calculation that gave no result", "of": {"calculation": "a search for hops in a learned potential", "settings": {"ion": "O", "by": "interstitial"}}, "method": {"name": "a search for hops in a learned potential, for the crystal as relaxed in r²SCAN", "program": "UPET 0.3.1, and the DFT code"}, "notes": ["The remaining notes are on the crystal's structure and ground state.", "The gap in r²SCAN is typically 20 to 30% too narrow, by our tests."], "caution": "Some of these results are doubtful; see the notes after them.", "structure": {"cell": {"a": 5.84, "b": 8.209, "c": 5.793}, "sites": [["Sr", "4c", 0.0306, 0.25, 0.4933], ["Zr", "4a", 0, 0, 0], ["O", "4c", 0.4812, 0.25, 0.5745], ["O", "8d", 0.2145, 0.5393, 0.7143]], "relaxed_in": "r²SCAN", "starting_structure": "a measured one from the Crystallography Open Database"}, "ground_state": {"method": "r²SCAN", "program": "dft", "energy_above_hull_meV_per_atom": 0, "magnetic_order": "none"}, "notes_on_the_results": {"notes": ["No barrier is given for interstitial O, since the search in the learned potential failed to reach the saddle of a hop that may decide the barrier, and a second search, in PET-OMat, gave no sound path either. So DFT had no sound path to calculate. The search ran in the learned potential PET-MAD, in a supercell of 80 atoms that repeats every 11.6 Å, with the crystal's lattice held. The interstitial and its saddles were then relaxed again in a cell of 320 atoms (16.4 Å), whose energies are given. The potential has no notion of charge. The interstitial can rest in several forms. Form A is at (0.09, 0.25, 0.01), with 2 Zr at 2.18 Å and 1 O at 1.46 Å. Form B, which is 0.07 eV higher, is at (0.18, 0.02, 0.32), with 2 Zr at 2.19 Å and 1 O at 1.46 Å. Form C, which is 0.08 eV higher, is at (0.42, 0.25, 0.45), with 2 Zr at 2.18 Å and 1 O at 1.46 Å. Form D, which is 0.09 eV higher, is at (0.24, 0.06, 0.73), with 2 Zr at 2.19 Å and 1 O at 1.46 Å. Energies are counted from the interstitial's lowest form. The interstitial's lowest hops are one from form A to form C, in which 2 atoms move together, by 0.83 and 0.81 Å, with its saddle at 0.50 eV; one from form B to form B, in which 2 atoms move together, by 2.36 and 0.85 Å, at 0.63 eV in the smaller cell; one from form A to form B, in which 2 atoms move together, by 2.79 and 0.83 Å, at 0.73 eV; one from form B to form D, in which 2 atoms move together, by 2.81 and 0.85 Å, at 0.74 eV; one from form B to form C, in which 2 atoms move together, by 2.79 and 0.81 Å, at 0.85 eV. A saddle that is given only for the smaller cell couldn't be followed into the larger. Of 38 candidate hops, 8 were followed to a saddle. As the potential relaxes them, without DFT, the hops that it followed to a saddle cross the crystal along c at 0.63 eV, which is at best an upper limit. That figure doesn't count as a value. Halfway along, and roughly relaxed by the potential in the smaller cell, one hop whose saddle wasn't reached lies at 0.26 eV. The search broke down there, so that is no result. Its band had its highest image at 39.78 eV when given up, which is no result either. The search was then repeated with PET-OMat as the potential. As the potential relaxes them, without DFT, the hops that it followed to a saddle cross the crystal along c at 0.20 eV, which fails a check and may be far off. That figure doesn't count as a value. Halfway along, and roughly relaxed by the potential in the smaller cell, one hop whose saddle wasn't reached lies at 0.24 eV. The search broke down there, so that is no result. Its band had its highest image at 21.05 eV when given up, which is no result either. Every barrier, place, length and energy here, but the perfect crystal's, comes from structures that the learned potential relaxed and DFT didn't. Fixed settings of the search for hops, unless a run says otherwise: BFGS relaxes the defect's forms to 0.015 eV/Å or for 150 steps, whichever comes first. A band starts with 5 to 9 images between its ends, and has springs of 1 eV/Å² and the improved tangent. FIRE moves it to 0.3 eV/Å or for 25 steps, and then, with its top image climbing and looser limits for the others, to 0.04 eV/Å or for 80 steps. A band that passes a resting place is split there. A top image that hasn't settled is then moved on its own, by BFGS. A hop is given up if its ends relax to other places, if over 0.12 eV/Å is left on its top image, or if an atom jumps over 2.2 Å between images. In a larger cell BFGS relaxes each form and saddle to 0.01 eV/Å or for 110 steps, with a saddle kept from moving along its band. Any band still running 120 minutes into the search is stopped, and so is any relaxation at 180 minutes. Within one search, any second potential only recalculates the energies, with no atom moved, and its figures aren't given here.", "In hindsight, the atoms don't move in step in the hop whose moves are 2.79 and 0.81 Å, though they're said to move together. At the top of its path, at least one of them has under a third of the fastest one's pace, for the length of its move."]}, "run_times": {"this_calculation": ["The learned potential PET-MAD, relaxations and nudged elastic bands for an interstitial's hops (81 atoms, at least 8 paths, minima and saddles relaxed again with 321 atoms): 2.0 h on 16 vCPUs (AMD EPYC).", "The learned potential PET-OMat, relaxations and nudged elastic bands for an interstitial's hops (81 atoms, at least 22 paths, minima and saddles relaxed again with 321 atoms): 61 min on 16 vCPUs (Intel Xeon).", "Together these used 49 vCPU-hours."]}}